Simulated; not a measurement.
{"formula": "CsKNbF6", "space_group": "P-31c", "property": "refractive index and optical absorption", "method": {"name": "r²SCAN by independent particles, moved to HSE06's gap, without excitons, local fields, phonons or spin–orbit coupling", "program": "dft", "known_error": "We have no test on magnets, and in our tests on 54 other crystals with direct gaps over 1.2 eV, it missed the refractive index measured below the gap by 3% on average."}, "notes": ["The onsets share the error of HSE06's gap. In our one test on a magnet of a 4d or 5d metal HSE06's gap was about 2 eV wider than the measured one, and in 44 magnetic insulators of 3d metals it missed by 0.7 eV on average.", "The remaining notes are on the crystal's structure and ground state.", "r²SCAN can choose the wrong magnetic order, or give one to a crystal that really has none."], "caution": "Some of these results are doubtful; see the notes after them.", "values": {"refractive_index_at_long_wavelengths": 1.42, "electronic_permittivity": 2.01, "refractive_index_at_589_nm": 1.43, "refractive_index_at_589_nm_by_polarisation": {"across c": 1.43, "along c": 1.42}, "birefringence_at_long_wavelengths": 0.011, "birefringence_at_589_nm": 0.012, "abbe_number": null, "onset_of_direct_absorption_at_1_per_μm_eV": 7.97, "onset_above_band_gap_eV": 5.53, "onset_of_direct_absorption_at_10_per_μm_eV": 8.25, "direct_absorption_at_589_nm_per_μm": 0, "efficiency_of_an_ideal_solar_cell_0.5_μm_thick_by_direct_absorption_percent": 0.4}, "structure": {"cell": {"a": 6.545, "c": 10.903}, "sites": [["Cs", "2b", 0, 0, 0], ["K", "2c", "1/3", "2/3", 0.25], ["Nb", "2d", "2/3", "1/3", 0.25], ["F", "12i", 0.0709, 0.4114, 0.6547]], "relaxed_in": "r²SCAN", "starting_structure": "a calculated one from the Alexandria database"}, "ground_state": {"method": "r²SCAN", "program": "dft", "energy_above_hull_meV_per_atom": 43, "magnetic_order": "ferromagnetic", "kind_of_order_is_decided_in_this_method": false}, "notes_on_the_results": {"notes": ["Every transition is moved up by 1.53 eV, which makes the least direct gap 2.44 eV, as in HSE06. That is also its band gap.", "The transition across r²SCAN's least direct gap, at M, is forbidden or nearly so: its Kane energy 2|p|²/m is under 0.01 eV. No transition at that point up to 3.0 eV higher has a mean Kane energy of 1 eV.", "Direct absorption that is under 1 per μm, but can still matter in a thick piece, begins at the least direct gap of 2.44 eV.", "Some polarisation reaches 1 per μm at 6.63 eV, but from 6.79 to 7.80 eV none does, and only at 7.99 eV do they all. By axis, it is first reached at 7.99 eV across c and 6.63 eV along c. In between, the strongest absorption falls back to 0.31 per μm, at 6.88 eV.", "Up to 9 eV, the mean ε₂, smoothed by 0.1 eV, has a peak of 2.2 at 8.7 eV.", "The mean index rises by 0.0018 from 656 to 486 nm, for an Abbe number of 243.0, which doesn't count, since the crystal absorbs at or near those wavelengths.", "Sunlight (AM1.5G) offers 7.0 mA/cm² above the band gap of 2.44 eV, of which a film 500 nm thick on a mirror, with no reflection at its front, absorbs 0.2. With only the radiative loss of a perfect absorber with that gap, a film's efficiency would be 0.4%. That is as uncertain as the absorption near the edge.", "The shift exceeds the gap that it corrects, so the strength of the absorption near the edge is uncertain. Where that absorption is strong, the index is uncertain too, even at long wavelengths. In a magnet one shift for all transitions is crude, and those within an ion's own shell, which colour many such crystals, are missing.", "A weaker band lies below the main absorption, and the onset at 1 per μm may be either's.", "The remaining notes are on the crystal's structure and ground state.", "The magnetic order is undecided, since the lowest states are too close to rank with confidence.", "Without a U, the gap in r²SCAN of a compound with moments on an open d shell can be several times too narrow."]}, "run_times": {"this_property": ["HSE06 single point with band energies (18 atoms, 32 k-points, bands at 1 k-point, spin-polarised): 57 s on 16 vCPUs (Intel Xeon).", "r²SCAN single point with independent-particle optics (18 atoms, 144 k-points, 160 bands, k·p interpolation between the k-points, spin-polarised): 33 s on 16 vCPUs (AMD EPYC).", "r²SCAN single point with independent-particle optics (18 atoms, 144 k-points, 1 k-point for the optics, 37 empty bands, spin-polarised): 17 s on 16 vCPUs (AMD EPYC).", "Together these used 29 vCPU-minutes."]}}